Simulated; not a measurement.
{"formula": "PdPtCuGa", "space_group": "Pmmm", "property": "optical response and colour of a metal", "method": {"name": "r²SCAN", "program": "dft", "known_error": "In our tests on 21 metals, its reflectance near 633 nm missed the measured one by 4 percentage points in the median, but by 19 to 28 in copper, TiN and AuAl₂, and in an earlier test by 38 in VN."}, "notes": ["The spectrum is that of independent particles, without local fields or spin–orbit coupling. The free electrons' damping isn't calculated, but taken as 0.1 eV. The transitions between bands are smeared by 0.1 eV, and their lifetimes, which would smooth peaks and dips, are left out.", "A reflectance is a flat surface's at normal incidence, and the colour is that of its mirror reflection in daylight. They and ε are means over polarisations. The film is free-standing and has that mean ε, and the sunlight is AM1.5G. The sphere is far smaller than the wavelength, and a value for a range is a mean over photon energy.", "r²SCAN puts the filled d bands of Cu too high, so any transitions from them begin too low, in a true metal by some tenths of an eV.", "The lowest plasmon is taken as the first energy at which ε₁ rises through zero with an ε₂ under 2, or under 5 if that zero is sharp."], "values": {"unscreened_plasma_energy_of_free_electrons_eV": 4.53, "least_unscreened_plasma_energy_over_polarisations_eV": 3.64, "polarisation_of_plasmon_and_onset": "along a", "lowest_plasmon_eV": null, "interband_onset_eV": null, "reflectance_percent": {"450 nm": 55, "550 nm": 60, "633 nm": 62, "650 nm": 63}, "permittivity_at_633_nm": {"ε1": -6.7, "ε2": 22}, "interband_ε2": {"0.5 eV": 29, "0.75 eV": 61, "1 eV": 63, "1.25 eV": 38, "1.5 eV": 28, "2 eV": 21, "3 eV": 12, "5 eV": 6.4}, "plasmonic_quality_−ε1/ε2_at_633_nm": 0.31, "colour_CIELAB": {"L*": 82, "a*": 0, "b*": 4, "C*": 4}, "sunlight_absorbed_by_an_opaque_piece_percent": 37, "daylight_through_a_10_nm_film_percent": 23, "width_of_hyperbolic_range_eV": 0.0, "absorption_of_a_small_sphere_in_water_um2_per_um3": {"400 to 700 nm": 16, "700 to 1350 nm": 3.9}, "mean_interband_ε2_from_800_to_2500_nm": 47}, "structure": {"cell": {"a": 3.495, "b": 3.965, "c": 3.996}, "sites": [["Pd", "1a", 0, 0, 0], ["Pt", "1g", 0, 0.5, 0.5], ["Cu", "1f", 0.5, 0.5, 0], ["Ga", "1d", 0.5, 0, 0.5]], "relaxed_in": "r²SCAN", "starting_structure": "a calculated one from the Alexandria database"}, "ground_state": {"method": "r²SCAN", "program": "dft", "energy_above_hull_meV_per_atom": 18, "magnetic_order": "none"}, "notes_on_the_results": {"notes": ["The DFT code found the electrons' ground state again for the spectrum, with its own PAW datasets, at the structure that an earlier build had relaxed. The spectrum's ε₁ includes, at each photon energy, the part from the empty bands above those that are summed, and from the atoms' cores where their datasets allow that.", "The free electrons' plasma energy is 4.53 eV (5.6 along a, 4.1 along b and 3.6 along c). The plasmon is given for light polarised along a, where the crystal conducts best. That polarisation's ε₁ first rises through zero at 0.62 eV, but with an ε₂ of 64 that is too damped to count as a plasmon. That polarisation has no plasmon up to 24 eV.", "Up to 8 eV, the mean ε₂ of the transitions between bands has a local peak of 75 at 0.9 eV. For light polarised along a, the ε₂ of the transitions between bands is already over 1 at 0.3 eV, the lowest energy that is looked at, so no onset is given.", "At 633 nm, by axis, ε is −15 + 19i along a, −2.3 + 22i along b and −2.7 + 23i along c. Depending on the polarisation, it reflects 71% along a, 57% along b and 58% along c, a contrast of 14 points.", "The absorption of a small sphere of it in water has no strong, clear peak between 0.5 and 5 eV, but rises to 60 μm² per μm³ by 5 eV. The sphere's plasmon needs ε₁ near −3.5 and a small ε₂.", "From 6.17 eV to 8 eV, the highest that is looked at, ε₁ is negative for one polarisation and positive for another, and that is the widest of several such stretches. But to count as hyperbolic it has to be larger in size than ε₂ in both, and no such range is 0.05 eV wide. Within that stretch it comes nearest at 6.88 eV, where ε is −1.2 + 5.3i along a, −0.88 + 6.5i along b and 0.85 + 5.4i along c.", "The remaining notes are on the crystal's structure and ground state.", "The crystal lies 18 meV per atom above another structure of this formula, one from our own calculations in space group I-4m2."]}, "run_times": {"this_property": ["r²SCAN single point with independent-particle optics (4 atoms, 1,008 k-points, 30 empty bands, k·p interpolation between 504 of the k-points): 24 s on 16 vCPUs (Intel Xeon)."]}}